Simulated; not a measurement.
{"formula": "Cu2CdSiSe2S2", "space_group": "C2", "property": "barrier to an ion's migration", "of": {"ion": "Cu", "charge": 1, "mechanism": "vacancy", "path": "the easiest that leads in all three directions"}, "method": {"name": "r²SCAN in a supercell, on paths from nudged elastic bands in the learned potential PET-MAD", "program": "The DFT code, with UPET 0.3.1 and ASE 3.30 for the paths", "known_error": ""}, "notes": ["The barrier is the least energy, above the lowest form of one isolated vacancy, at which the hops that were found join into one network in three directions. The energy to make the vacancy, its binding to other defects, and zero-point motion are left out.", "The supercell has 48 atoms and repeats every 10.3 Å, with the crystal's lattice held. The vacancy is made by removing Cu⁺, against a uniform background charge, so no polaron goes with it.", "The potential's own figures and the size corrections come from structures that the learned potential PET-MAD relaxed and DFT didn't. The potential was trained on r²SCAN, and has no notion of charge.", "Each energy has its own size correction, for the strain between the defect and its periodic copies, which the potential finds in a cell of 288 atoms.", "The limiting hop is that of DFT's path, and needn't be the one that sets the potential's own barrier.", "The search follows a limited number of forms and hops, and can miss a lower path.", "Fixed settings of the search for hops, unless a run says otherwise: BFGS relaxes the defect's forms to 0.015 eV/Å or for 150 steps, whichever comes first. Each hop is first relaxed halfway along, in up to 5 of the roomiest ways past the atoms in between. Only hops that may bear on a barrier, and a few more, get a band, by one of those ways. Another way gets one only if its middle lies below that band's top, so a lower way can be missed. A band starts with 5 to 9 images between its ends, and has springs of 1 eV/Å² and the improved tangent. FIRE moves it to 0.3 eV/Å or for 25 steps, and then, with its top image climbing and looser limits for the others, to 0.04 eV/Å or for 80 steps. A band that passes a resting place is split there. A top image that hasn't settled is then moved on its own, by BFGS. A hop is given up if its ends relax to other places, if over 0.12 eV/Å is left on its top image, or if an atom jumps over 2.2 Å between images. In a larger cell BFGS relaxes each form and saddle to 0.01 eV/Å or for 110 steps, with a saddle kept from moving along its unstable mode, or along its band if none is found. It counts as lost there if its fastest atom's distance to one of its 4 nearest neighbours changes by over 0.3 Å. Any band still running 120 minutes into the search is stopped, and so is any relaxation at 180 minutes.", "Fixed settings of the denser bands in PET-MAD: up to 12 hops that still have no saddle, and may decide the easiest path or the barrier that was asked for, get such bands from two starts, and keep the lower. Those have 7 to 35 images between their ends, whatever number the run has set, and springs of 5 eV/Å². FIRE moves them whole for up to 250 steps, and only then do their top images climb, by BFGS. They are given up 220 minutes into the search, and in this potential the search's other two limits on time are 180 minutes longer than usual.", "Fixed settings of DFT's correction of a hop: it takes up to 10 quasi-Newton steps, which start from the potential's force constants and move no atom over 0.2 Å. They end once the next is predicted to change the energy by under 0.02 eV, or 0.06 after the last that is allowed, and that change is added. A saddle whose first forces reach 0.15 eV/Å (rms) is also tested by a step off it, if any step is left.", "The remaining notes are on the crystal's structure and ground state.", "r²SCAN puts Cu's and Ag's filled d levels too high, so such a compound's gap is typically 0.6 to 1.1 eV too narrow, and can close."], "values": {"barrier_in_all_three_directions_eV": 0.91, "hops_calculated_in_DFT": [{"between": "two Cu sites", "length_Å": 3.73, "direction": "in the bc plane", "saddle_above_the_lowest_form_eV": 0.86}, {"between": "two Cu sites", "length_Å": 5.28, "direction": "in the ac plane", "saddle_above_the_lowest_form_eV": 0.88}, {"between": "two Cu sites", "length_Å": 5.31, "direction": "in the ac plane", "saddle_above_the_lowest_form_eV": 0.91}], "neighbours_of_the_moving_ion": {"at_the_limiting_saddle": "1 S at 2.27 Å and 2 Se at 2.36 to 2.49 Å", "nearest_other_atom_there": "Cd at 2.72 Å", "nearest_S_there_had_they_not_moved": "2.18 Å", "nearest_S_when_it_is_on_its_lattice_site": "2 at 2.28 Å"}, "size_correction_in_the_barrier_eV": -0.06, "by_the_learned_potential_alone": {"barrier_in_all_three_directions_eV": 0.85, "energies_along_the_limiting_hop_without_size_correction_eV": [0.0, 0.05, 0.32, 0.76, 0.9, 0.84, 0.9, 0.74, 0.32, 0.06, 0.0], "limiting_hop_bows_by_Å": 0.3}}, "structure": {"cell": {"a": 11.878, "b": 5.59, "c": 5.598, "beta": 117.18}, "sites": [["Cu", "4c", 0.2504, 0, 0.2791], ["Cd", "2a", 0, 0.4972, 0], ["Si", "2b", 0, 0.018, 0.5], ["Se", "4c", 0.1342, 0.7866, 0.8546], ["S", "4c", 0.1269, 0.2277, 0.4059]], "relaxed_in": "r²SCAN", "starting_structure": "a calculated one from the Open Quantum Materials Database"}, "ground_state": {"method": "r²SCAN", "program": "dft", "energy_above_hull_meV_per_atom": 12, "magnetic_order": "none"}, "notes_on_the_results": {"notes": ["For the lowest vacancy and 1 of the other saddles, DFT's energy is that of a structure which the potential relaxed and DFT didn't, since DFT's forces on it were already small.", "In the potential, and before any correction for the cell's size, the limiting hop has a resting place on the way, 0.06 eV below the saddle.", "On the potential's vacancy and saddle, r²SCAN found forces of 0.06 eV/Å (rms). Relaxing the saddle in r²SCAN moved atoms by up to 0.09 Å. That took 1 step for the saddle.", "Of 6 candidate hops, the potential has a finished band for 5. With no correction for the cell's size, it has the limiting hop's top at 0.90 eV. The lowest hops that this calculation left to the potential are one of 4.19 Å in the bc plane, with its top at 1.14 eV; one of 5.59 Å along b, at 1.37 eV. Those with no finished band include one of 5.60 Å along c, whose roughly relaxed middle lies at 1.45 eV.", "The easiest path, which crosses the crystal along b, takes 0.86 eV, by a calculation that rests partly on structures which only the potential relaxed.", "In the supercell the potential has 0.90 eV for the saddle that limits its own easiest path, and on the same structures, with no atom moved, a second potential, PET-OMat, has 0.91 eV."]}, "run_times": {"this_property": ["The learned potential PET-MAD, relaxations and nudged elastic bands for a vacancy's hops, then single points of the smaller cell in PET-OMat (47 atoms, at least 5 paths, minima and saddles relaxed again with 287 atoms): 3.4 min on 16 vCPUs (AMD EPYC).", "The learned potential PET-MAD, finite-difference Hessian to precondition DFT's steps, 4 runs (47 atoms): 21 to 33 s each on 4 vCPUs (AMD EPYC), summing to 1.9 min.", "r²SCAN single point, 6 runs (47 atoms, 1 k-point, charged cell): 18 to 29 s each on 4 vCPUs (AMD EPYC), summing to 2.3 min.", "Together these used 71 vCPU-minutes."]}}